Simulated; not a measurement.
{"formula": "Eu2MnSi2O7", "space_group": "P-42_1m", "property": "infrared spectrum", "method": {"name": "PBEsol+U (U = 8.8 eV on Eu and 3.9 eV on Mn), from the harmonic vibrations at Γ and the Born charges", "program": "dft", "known_error": "In our tests of r²SCAN on 200 measured infrared and Raman lines of 41 crystals, half of the frequencies were within 1.6% and nine in ten within 7%, soft ones worst, but no intensity was compared with a measurement; none of those tests was on a magnet or was in PBEsol+U."}, "notes": ["By symmetry, the optical modes are 10A1 + 7B1, seen in Raman spectra alone; 10B2 + 18E, seen in both Raman and infrared spectra; and 6A2, seen in neither.", "Only a few kinds of bond are examined in naming a mode's motion, so it may also stretch others.", "The lines are at their harmonic, transverse frequencies. Stability away from Γ wasn't calculated. Intensities are areas, averaged over directions and for a mole of the formula as it's written. A relative one has the largest as 100, and is null where symmetry forbids the line. Brackets give the direction of the field that is absorbed. Only the main shares of the kinetic energy are given.", "The remaining notes are on the crystal's structure and ground state.", "r²SCAN can make the volume of a compound of divalent Eu 5% too small.", "r²SCAN puts europium's filled 4f states too high, so the real gap may be much wider than r²SCAN's.", "r²SCAN+U can choose the wrong magnetic order, or give one to a crystal that really has none."], "caution": "Some of these results are doubtful; see the notes after them.", "values": {"infrared_active_lines": 28, "strongest_line_cm-1": 881, "its_intensity_km_per_mol": 1456, "total_intensity_km_per_mol": 6970, "highest_polar_longitudinal_frequency_cm-1": 1036, "lines": [{"frequency_cm-1": 57, "symmetry": "B1", "relative_intensity": null, "raman_active": true, "kinetic_energy": "Eu 93%"}, {"frequency_cm-1": 60, "symmetry": "E (⊥ c)", "relative_intensity": 2, "raman_active": true, "kinetic_energy": "Eu 73%, O 18%"}, {"frequency_cm-1": 70, "symmetry": "A2", "relative_intensity": null, "raman_active": false, "kinetic_energy": "Eu 83%, O 16%"}, {"frequency_cm-1": 73, "symmetry": "A1", "relative_intensity": null, "raman_active": true, "kinetic_energy": "Eu 100%"}, {"frequency_cm-1": 86, "symmetry": "E (⊥ c)", "relative_intensity": 0, "raman_active": true, "kinetic_energy": "Eu 73%"}, {"frequency_cm-1": 110, "symmetry": "E (⊥ c)", "relative_intensity": 17, "raman_active": true, "kinetic_energy": "Eu 39%, O 36%"}, {"frequency_cm-1": 113, "symmetry": "B2 (∥ c)", "relative_intensity": 4, "raman_active": true, "kinetic_energy": "Eu 78%"}, {"frequency_cm-1": 114, "symmetry": "A1", "relative_intensity": null, "raman_active": true, "kinetic_energy": "Eu 93%"}, {"frequency_cm-1": 114, "symmetry": "B1", "relative_intensity": null, "raman_active": true, "kinetic_energy": "Mn 49%, O 32%"}, {"frequency_cm-1": 125, "symmetry": "E (⊥ c)", "relative_intensity": 2, "raman_active": true, "kinetic_energy": "Mn 40%, O 31%, Eu 18%"}, {"frequency_cm-1": 140, "symmetry": "B1", "relative_intensity": null, "raman_active": true, "kinetic_energy": "O 62%, Mn 31%"}, {"frequency_cm-1": 150, "symmetry": "A2", "relative_intensity": null, "raman_active": false, "kinetic_energy": "O 66%, Si 18%, Eu 16%", "motion": "turns Si₂O₇ groups"}, {"frequency_cm-1": 151, "symmetry": "B2 (∥ c)", "relative_intensity": 2, "raman_active": true, "kinetic_energy": "Mn 50%, Eu 39%"}, {"frequency_cm-1": 154, "symmetry": "E (⊥ c)", "relative_intensity": 10, "raman_active": true, "kinetic_energy": "O 68%"}, {"frequency_cm-1": 175, "symmetry": "E (⊥ c)", "relative_intensity": 13, "raman_active": true, "kinetic_energy": "O 66%, Eu 18%"}, {"frequency_cm-1": 180, "symmetry": "E (⊥ c)", "relative_intensity": 0, "raman_active": true, "kinetic_energy": "O 66%, Si 24%", "motion": "shifts Si₂O₇ groups"}, {"frequency_cm-1": 187, "symmetry": "A1", "relative_intensity": null, "raman_active": true, "kinetic_energy": "O 63%, Si 35%", "motion": "shifts Si₂O₇ groups"}, {"frequency_cm-1": 202, "symmetry": "B2 (∥ c)", "relative_intensity": 19, "raman_active": true, "kinetic_energy": "O 36%, Si 22%, Mn 22%"}, {"frequency_cm-1": 208, "symmetry": "A1", "relative_intensity": null, "raman_active": true, "kinetic_energy": "O 87%", "motion": "bends Si₂O₇ groups"}, {"frequency_cm-1": 234, "symmetry": "A2", "relative_intensity": null, "raman_active": false, "kinetic_energy": "O 100%", "motion": "bends Si₂O₇ groups"}, {"frequency_cm-1": 235, "symmetry": "B2 (∥ c)", "relative_intensity": 0, "raman_active": true, "kinetic_energy": "O 89%", "motion": "bends Si₂O₇ groups"}, {"frequency_cm-1": 244, "symmetry": "B1", "relative_intensity": null, "raman_active": true, "kinetic_energy": "O 99%", "motion": "bends Si₂O₇ groups"}, {"frequency_cm-1": 260, "symmetry": "E (⊥ c)", "relative_intensity": 9, "raman_active": true, "kinetic_energy": "Mn 53%, O 38%"}, {"frequency_cm-1": 289, "symmetry": "A1", "relative_intensity": null, "raman_active": true, "kinetic_energy": "O 94%", "motion": "bends Si₂O₇ groups"}, {"frequency_cm-1": 292, "symmetry": "E (⊥ c)", "relative_intensity": 2, "raman_active": true, "kinetic_energy": "O 80%, Si 16%", "motion": "bends Si₂O₇ groups"}, {"frequency_cm-1": 309, "symmetry": "E (⊥ c)", "relative_intensity": 5, "raman_active": true, "kinetic_energy": "O 81%", "motion": "bends Si₂O₇ groups"}, {"frequency_cm-1": 341, "symmetry": "B2 (∥ c)", "relative_intensity": 0, "raman_active": true, "kinetic_energy": "O 82%, Si 16%", "motion": "bends Si₂O₇ groups"}, {"frequency_cm-1": 401, "symmetry": "B1", "relative_intensity": null, "raman_active": true, "kinetic_energy": "O 85%", "motion": "bends Si₂O₇ groups"}, {"frequency_cm-1": 418, "symmetry": "A2", "relative_intensity": null, "raman_active": false, "kinetic_energy": "O 61%, Si 38%", "motion": "bends Si₂O₇ groups"}, {"frequency_cm-1": 420, "symmetry": "E (⊥ c)", "relative_intensity": 69, "raman_active": true, "kinetic_energy": "O 82%", "motion": "bends Si₂O₇ groups"}, {"frequency_cm-1": 432, "symmetry": "B1", "relative_intensity": null, "raman_active": true, "kinetic_energy": "O 60%, Si 27%", "motion": "bends Si₂O₇ groups"}, {"frequency_cm-1": 439, "symmetry": "B2 (∥ c)", "relative_intensity": 3, "raman_active": true, "kinetic_energy": "O 96%", "motion": "bends Si₂O₇ groups"}, {"frequency_cm-1": 441, "symmetry": "A1", "relative_intensity": null, "raman_active": true, "kinetic_energy": "O 97%", "motion": "bends Si₂O₇ groups"}, {"frequency_cm-1": 449, "symmetry": "E (⊥ c)", "relative_intensity": 12, "raman_active": true, "kinetic_energy": "O 64%, Si 30%", "motion": "bends Si₂O₇ groups"}, {"frequency_cm-1": 451, "symmetry": "A2", "relative_intensity": null, "raman_active": false, "kinetic_energy": "O 98%", "motion": "bends Si₂O₇ groups"}, {"frequency_cm-1": 500, "symmetry": "E (⊥ c)", "relative_intensity": 0, "raman_active": true, "kinetic_energy": "O 74%, Si 20%", "motion": "bends Si₂O₇ groups"}, {"frequency_cm-1": 544, "symmetry": "E (⊥ c)", "relative_intensity": 0, "raman_active": true, "kinetic_energy": "O 78%, Si 15%", "motion": "bends Si₂O₇ groups"}, {"frequency_cm-1": 557, "symmetry": "B2 (∥ c)", "relative_intensity": 29, "raman_active": true, "kinetic_energy": "O 79%, Si 17%", "motion": "bends Si₂O₇ groups"}, {"frequency_cm-1": 564, "symmetry": "A1", "relative_intensity": null, "raman_active": true, "kinetic_energy": "O 74%, Si 26%", "motion": "bends Si₂O₇ groups"}, {"frequency_cm-1": 621, "symmetry": "A1", "relative_intensity": null, "raman_active": true, "kinetic_energy": "Si 54%, O 46%", "motion": "stretches Si–O symmetrically"}, {"frequency_cm-1": 637, "symmetry": "B2 (∥ c)", "relative_intensity": 2, "raman_active": true, "kinetic_energy": "Si 54%, O 46%", "motion": "stretches Si–O symmetrically"}, {"frequency_cm-1": 807, "symmetry": "E (⊥ c)", "relative_intensity": 39, "raman_active": true, "kinetic_energy": "O 88%", "motion": "stretches Si–O symmetrically"}, {"frequency_cm-1": 868, "symmetry": "B2 (∥ c)", "relative_intensity": 5, "raman_active": true, "kinetic_energy": "O 77%, Si 23%", "motion": "stretches Si–O symmetrically"}, {"frequency_cm-1": 871, "symmetry": "A1", "relative_intensity": null, "raman_active": true, "kinetic_energy": "O 79%, Si 21%", "motion": "stretches Si–O symmetrically"}, {"frequency_cm-1": 876, "symmetry": "B1", "relative_intensity": null, "raman_active": true, "kinetic_energy": "O 59%, Si 41%", "motion": "stretches Si–O antisymmetrically"}, {"frequency_cm-1": 881, "symmetry": "E (⊥ c)", "relative_intensity": 100, "raman_active": true, "kinetic_energy": "O 56%, Si 44%", "motion": "stretches Si–O antisymmetrically"}, {"frequency_cm-1": 943, "symmetry": "A2", "relative_intensity": null, "raman_active": false, "kinetic_energy": "O 59%, Si 41%", "motion": "stretches Si–O antisymmetrically"}, {"frequency_cm-1": 945, "symmetry": "E (⊥ c)", "relative_intensity": 22, "raman_active": true, "kinetic_energy": "O 64%, Si 36%", "motion": "stretches Si–O antisymmetrically"}, {"frequency_cm-1": 966, "symmetry": "B2 (∥ c)", "relative_intensity": 92, "raman_active": true, "kinetic_energy": "O 53%, Si 47%", "motion": "stretches Si–O antisymmetrically"}, {"frequency_cm-1": 971, "symmetry": "A1", "relative_intensity": null, "raman_active": true, "kinetic_energy": "O 54%, Si 46%", "motion": "stretches Si–O antisymmetrically"}, {"frequency_cm-1": 987, "symmetry": "E (⊥ c)", "relative_intensity": 18, "raman_active": true, "kinetic_energy": "O 75%, Si 24%", "motion": "stretches Si–O antisymmetrically"}]}, "structure": {"cell": {"a": 8.128, "c": 5.141}, "sites": [["Eu", "4e", 0.1656, 0.6656, 0.4934], ["Mn", "2a", 0, 0, 0], ["Si", "4e", 0.3628, 0.8628, 0.0611], ["O", "2c", 0, 0.5, 0.8363], ["O", "4e", 0.3589, 0.8589, 0.7495], ["O", "8f", 0.0784, 0.1958, 0.79]], "relaxed_in": "r²SCAN+U (U = 1.7 eV on Mn)", "starting_structure": "a measured one from the Crystallography Open Database"}, "ground_state": {"method": "r²SCAN+U", "program": "dft", "energy_above_hull_meV_per_atom": 0, "magnetic_order": "ferrimagnetic"}, "notes_on_the_results": {"notes": ["In r²SCAN+U the gap is under 0.3 eV, so the crystal was relaxed again in PBEsol+U, with a U of 8.8 eV on Eu and 3.9 eV on Mn. These results are for that crystal, and the structure that is given is the one from which it began. The new cell is 0.1% larger, and its gap on the k-mesh is 2.84 eV.", "The second strongest line, at 966 cm⁻¹, is 92% as strong as the strongest, so a small error could make them change places.", "The Born charges, as means over directions and each element's atoms, are 2.57 for Eu, 2.11 for Mn, 2.93 for Si and −1.87 for O. A line's dipole needn't follow from the mean Born charges, since their principal values run from 1.64 to 2.35 for Mn and from −2.96 to −1.40 for O.", "The remaining notes are on the crystal's structure and ground state.", "The lowest calculated mixture of competing phases rests on the fitted energy of Mn, with which that metal's compounds are usually off by 0.1 eV for each of its atoms, and seldom by over 0.3. Alloys and other metal-rich compounds of Mn are left out in r²SCAN+U, and one of them might lower the mixture.", "Going by its formulas, the lowest mixture of competing phases holds more trivalent Eu than the crystal does. r²SCAN binds that ion too weakly, and so puts the crystal too low against that mixture."]}, "run_times": {"this_property": ["PBEsol+U single point, 2 runs (24 atoms, spin-polarised): 24 s (24 k-points) and 67 s (128 k-points) on 4 vCPUs (AMD EPYC).", "PBEsol+U relaxation (24 atoms, 24 k-points, spin-polarised, 6 steps): 32 s on 4 vCPUs (AMD EPYC).", "PBEsol+U single point with band energies, 2 runs (24 atoms, 128 k-points, spin-polarised): 24 s (bands at 6 k-points) and 30 s (bands at 38 k-points) on 16 vCPUs (AMD EPYC).", "PBEsol+U DFPT Γ-point phonons, permittivity and Born charges with their ground state (24 atoms, 24 k-points, further k-points of its own for the field's response, spin-polarised): 2.0 min on 16 vCPUs (AMD EPYC).", "Together these used 55 vCPU-minutes."]}}